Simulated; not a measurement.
{"material": "amorphous Si₆₂Ca₂₂Al₁₆ oxynitride with 59% N", "family": "silicate glasses and oxynitrides", "design": {"base": "Si", "second": "Al", "second_percent": 16, "third": "Ca", "third_percent": 22, "fourth": null, "fourth_percent": 0, "nitrogen": 59}, "nominal_atomic_percent": {"Al": 6.92, "Ca": 9.51, "N": 33.49, "O": 23.27, "Si": 26.81}, "method": "One cell of this glass, which learned potentials quenched from the melt and DFT then relaxed. One cell's values scatter about the glass's. Springs kept the hot anions from pairing. So fast a quench leaves more disorder than a real glass has, and the composition may really crystallise or unmix. VASP then calculated the cells in r²SCAN+rVV10 at one k-point, without spin. A cell counts as relaxed if no force is over 0.15 eV/Å. A learned potential proposes how the ions follow a strain or a field, and directions in which it slides are pinned. That can leave one cell's modulus a fifth too high. The moduli are Voigt's averages, an upper bound. Neighbours are counted within 1.32 times the cation's usual distance to its three nearest anions, and their means are over the cations. The mean bond length averages each kind of bond's median. The formation energy is from the elements' crystals and molecules, whose runs had their own cutoff and k-meshes, with no correction. The electrons' responses are plain r²SCAN's. The spectrum is of independent electrons on a finer mesh, with the empty bands raised by HSE06's shift. Tauc's line is fitted where α is 30,000 to 200,000 per cm, and no gap is given where it ends well below the cells' lowest transitions. The index is at 633 nm, from ε∞ in a finite field, with that spectrum's dispersion.", "check_against_measurements": {"summary": "Against measurements on dense films and bulk glasses of oxides and oxynitrides, this method's mean error, and its root-mean-square error in a change, were: density 1% low and 5% (45 cases); Young's modulus 18% low and 21% (29 cases); index 1% high and 3% (34 cases); dielectric constant κ 3% low and 37% (76 cases); Tauc gap 13% low and 23% (31 cases, and 1 with no value). Over amorphous materials of all sorts, they were 1% high and 2% for 50 bond lengths, and 1% high and 13% for 53 coordination numbers. No formation energy or thermal conductivity was compared.", "properties": {"density": {"bar": "met", "least_change_taken_as_resolved": "12%"}, "Young's modulus": {"bar": "missed, with an error in a change of 21% (23% among films), against a bar of 11% and 64% for predicting no change", "least_change_taken_as_resolved": "26%"}, "refractive index": {"bar": "missed, with an error in a change of 4.1% among films, against a bar of 3.5% and 19% for predicting no change", "least_change_taken_as_resolved": "7%"}, "dielectric constant κ": {"bar": "missed, with an error in a change of 37% (45% among films), against a bar of 15% and 90% for predicting no change", "least_change_taken_as_resolved": "45%"}, "Tauc gap": {"bar": "missed, with an error in a change of 23%, against a bar of 9% and 39% for predicting no change", "least_change_taken_as_resolved": "26%"}, "mean bond length": {"bar": "missed, with an error in a change of 2.7% among films, against a bar of 2% and 22% for predicting no change", "least_change_taken_as_resolved": "4%"}, "mean coordination number": {"bar": "missed, with an error in a change of 13% (15% among films), against a bar of 10% and 69% for predicting no change", "least_change_taken_as_resolved": "17%"}}}, "atoms_in_the_cell": {"Al": 7, "Ca": 10, "N": 35, "O": 24, "Si": 28}, "density_g_per_cm3": 2.956, "youngs_modulus_gpa": 138.43, "mean_coordination": 4.489, "mean_bond_length_angstrom": 1.957, "formation_energy_ev_per_atom": -1.967, "bulk_modulus_gpa": 108.845, "shear_modulus_gpa": 53.737, "failures": [], "structure_from_the_learned_potential": {"cubic_cell_side_angstrom": 10.838, "positions_angstrom": {"Al": [[4.463, 5.188, 9.251], [10.504, 9.771, 0.221], [0.034, 1.211, 9.171], [5.167, 6.533, 0.91], [8.069, 0.786, 7.38], [7.734, 10.709, 9.759], [0.705, 4.407, 2.482]], "Ca": [[3.301, 6.002, 3.231], [1.415, 4.762, 5.985], [10.367, 6.789, 8.799], [6.931, 8.136, 7.94], [5.642, 5.729, 5.946], [2.644, 1.211, 0.192], [7.824, 5.712, 2.846], [1.701, 9.972, 3.069], [7.297, 4.844, 9.126], [2.621, 0.379, 6.877]], "N": [[6.834, 10.509, 8.158], [0.667, 3.473, 4.053], [5.717, 3.186, 4.518], [8.369, 3.744, 4.286], [7.169, 2.2, 6.665], [4.991, 6.755, 8.464], [5.567, 4.99, 10.727], [3.2, 6.735, 0.838], [2.764, 4.753, 9.758], [7.099, 1.175, 4.211], [4.183, 1.223, 8.753], [0.69, 2.881, 9.834], [9.036, 1.116, 8.943], [0.777, 8.187, 0.455], [9.84, 2.554, 6.001], [9.327, 10.677, 5.789], [1.284, 1.325, 2.188], [4.366, 9.453, 7.683], [10.189, 8.376, 4.2], [0.278, 6.189, 2.67], [9.598, 1.449, 3.371], [6.196, 8.131, 0.901], [3.415, 9.448, 1.218], [5.429, 5.36, 2.431], [8.703, 9.408, 10.534], [7.078, 1.392, 10.65], [9.049, 7.527, 1.605], [8.18, 4.969, 6.891], [1.777, 7.052, 4.733], [8.862, 3.729, 10.238], [10.348, 3.429, 1.612], [4.287, 2.105, 6.175], [1.188, 0.886, 4.989], [9.105, 7.779, 6.804], [0.338, 5.555, 0.083]], "O": [[5.324, 10.014, 10.146], [3.574, 4.704, 5.155], [5.597, 0.119, 1.682], [4.738, 2.576, 1.012], [5.021, 3.945, 8.101], [0.522, 0.819, 7.527], [3.153, 9.332, 5.356], [2.294, 4.449, 1.706], [0.652, 5.001, 8.031], [2.843, 8.361, 9.562], [0.701, 9.02, 6.382], [6.839, 2.891, 1.998], [0.783, 10.811, 10.17], [7.619, 6.535, 4.808], [10.439, 9.891, 2.023], [5.438, 10.763, 5.602], [8.053, 6.909, 9.887], [8.194, 9.789, 3.299], [3.155, 2.458, 3.752], [9.636, 1.215, 0.573], [2.495, 3.12, 7.704], [10.225, 5.877, 5.227], [5.489, 7.985, 5.721], [2.657, 7.426, 7.207]], "Si": [[4.132, 2.611, 7.796], [10.72, 1.051, 6.054], [2.058, 8.175, 5.914], [4.758, 9.353, 5.989], [9.931, 8.944, 5.862], [7.08, 2.777, 3.668], [0.208, 6.887, 4.188], [5.104, 9.56, 0.871], [1.583, 1.99, 3.751], [4.087, 3.197, 4.857], [5.174, 10.683, 8.646], [7.909, 8.014, 0.265], [8.533, 0.321, 4.129], [8.592, 2.088, 10.328], [10.432, 3.904, 10.815], [5.935, 1.579, 5.548], [6.065, 1.556, 1.099], [1.587, 3.947, 8.835], [8.74, 6.301, 5.934], [10.725, 6.886, 1.165], [10.475, 1.734, 1.889], [9.406, 8.865, 2.747], [2.542, 8.253, 0.326], [9.889, 2.902, 4.294], [8.286, 3.428, 6.166], [3.799, 7.919, 8.32], [5.44, 4.094, 1.308], [2.21, 5.392, 0.355]]}}, "structure_relaxed_by_dft": {"cubic_cell_side_angstrom": 10.813, "positions_angstrom": {"Al": [[4.452, 5.167, 9.226], [10.475, 9.751, 0.224], [0.048, 1.195, 9.148], [5.152, 6.521, 0.908], [8.06, 0.762, 7.351], [7.709, 10.681, 9.738], [0.706, 4.396, 2.469]], "Ca": [[3.289, 5.985, 3.221], [1.401, 4.74, 5.977], [10.294, 6.725, 8.771], [6.899, 8.109, 7.923], [5.618, 5.697, 5.915], [2.642, 1.222, 0.193], [7.792, 5.725, 2.853], [1.684, 9.93, 3.051], [7.258, 4.811, 9.097], [2.63, 0.373, 6.84]], "N": [[6.818, 10.477, 8.137], [0.687, 3.463, 4.034], [5.715, 3.228, 4.523], [8.358, 3.748, 4.293], [7.168, 2.195, 6.66], [4.974, 6.73, 8.445], [5.549, 4.972, 10.703], [3.194, 6.726, 0.835], [2.763, 4.723, 9.734], [7.063, 1.188, 4.195], [4.165, 1.213, 8.734], [0.701, 2.86, 9.815], [9.021, 1.1, 8.912], [0.782, 8.18, 0.485], [9.853, 2.574, 5.996], [9.291, 10.666, 5.787], [1.277, 1.313, 2.174], [4.359, 9.419, 7.663], [10.139, 8.358, 4.198], [0.26, 6.164, 2.668], [9.57, 1.452, 3.367], [6.182, 8.107, 0.899], [3.408, 9.44, 1.215], [5.406, 5.351, 2.438], [8.678, 9.383, 10.512], [7.058, 1.405, 10.613], [9.026, 7.508, 1.606], [8.178, 4.966, 6.902], [1.778, 7.067, 4.688], [8.856, 3.722, 10.182], [10.318, 3.416, 1.603], [4.277, 2.097, 6.152], [1.194, 0.881, 4.968], [9.076, 7.767, 6.802], [0.346, 5.544, 0.082]], "O": [[5.326, 9.994, 10.129], [3.54, 4.69, 5.14], [5.611, 0.116, 1.689], [4.722, 2.566, 1.011], [5.013, 3.933, 8.072], [0.543, 0.812, 7.509], [3.148, 9.321, 5.343], [2.295, 4.437, 1.7], [0.645, 4.979, 8.012], [2.825, 8.345, 9.536], [0.694, 9.004, 6.362], [6.817, 2.897, 1.995], [0.791, 10.774, 10.15], [7.602, 6.511, 4.809], [10.389, 9.884, 2.022], [5.433, 10.742, 5.607], [8.032, 6.872, 9.872], [8.146, 9.769, 3.294], [3.173, 2.431, 3.725], [9.613, 1.213, 0.557], [2.488, 3.111, 7.665], [10.215, 5.866, 5.236], [5.473, 7.954, 5.685], [2.641, 7.404, 7.182]], "Si": [[4.121, 2.599, 7.771], [10.707, 1.056, 6.041], [2.051, 8.165, 5.891], [4.753, 9.329, 5.969], [9.894, 8.932, 5.856], [7.065, 2.794, 3.669], [0.201, 6.877, 4.177], [5.098, 9.537, 0.878], [1.597, 1.981, 3.731], [4.083, 3.191, 4.838], [5.164, 10.65, 8.625], [7.885, 7.992, 0.267], [8.493, 0.329, 4.116], [8.573, 2.082, 10.281], [10.417, 3.89, 10.784], [5.926, 1.587, 5.548], [6.056, 1.554, 1.094], [1.588, 3.923, 8.81], [8.725, 6.287, 5.94], [10.702, 6.876, 1.168], [10.442, 1.722, 1.882], [9.362, 8.848, 2.745], [2.534, 8.246, 0.33], [9.878, 2.909, 4.287], [8.285, 3.422, 6.173], [3.781, 7.894, 8.299], [5.426, 4.088, 1.316], [2.213, 5.384, 0.348]]}}, "run_times": ["melt and quench on the learned potential PET-MAD-S 1.6 (with VASP's single points, to correct its pressure), 6 runs (97 to 104 atoms): 5,362 to 8,436 s each on 4 vCPUs (AMD EPYC).", "r²SCAN+rVV10 relaxation in VASP, 6 runs (97 to 104 atoms): 302 to 1,426 s each on 16 vCPUs (AMD EPYC, Intel Xeon).", "r²SCAN response to a field in VASP, 4 runs (97 to 104 atoms): 1,335 to 2,182 s each on 16 vCPUs (AMD EPYC).", "r²SCAN+rVV10 force constants in VASP, 4 runs (97 to 104 atoms): 546 to 713 s each on 16 vCPUs (AMD EPYC, Intel Xeon).", "r²SCAN+rVV10 elastic constants in VASP, 6 runs (97 to 104 atoms): 725 to 1,204 s each on 16 vCPUs (AMD EPYC, Intel Xeon).", "HSE06 levels in VASP, 4 runs (97 to 104 atoms): 104 to 287 s each on 16 vCPUs (AMD EPYC).", "r²SCAN optical spectrum in VASP, 4 runs (97 to 104 atoms): 649 to 771 s each on 16 vCPUs (AMD EPYC)."]}